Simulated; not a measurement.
{"formula": "K2CuIn3Se6", "space_group": "C2/c", "property": "relaxed structure and ground state", "method": {"name": "r²SCAN+D3", "program": "dft", "in_general": "The crystal is relaxed with density functional theory in a plane-wave PAW code, using r²SCAN+D3, with spin. That is r²SCAN, a meta-GGA functional, with the D3(BJ) correction for dispersion forces. DFT starts from a learned potential's guess (PET-MAD or PET-OMat) where that lies near the starting structure, and from the starting structure too where the guess goes far. A few collinear magnetic orders are tried wherever a moment survives, and the relaxation keeps the starting symmetry unless such an order lowers it. All this is at 0 K, for perfectly ordered crystals, without zero-point energy, spin–orbit coupling or a Hubbard U. D3 adds an attraction between pairs of atoms, whose strength goes by their elements and their numbers of neighbours. It is used with Becke–Johnson damping and without its three-body term. D4 has one, but its pair terms differ too, since they depend on charges and have other fitted numbers. In the binding between layers, chains or molecules, that difference outweighed the triples in about half of 38 crystals that we compared. For some elements the pairs' strength can change abruptly with the number of neighbours, which put steps of up to 75 meV per atom in the energies of their measured crystals as we scaled the cells. Such steps turned up with Cr, Mn, Fe, Co, Ni, Ge, Mo, Tc, Ru, Pd, In, Sn, W, Re, Tl and Pb, though seldom with some of them."}, "notes": ["The dispersion term of r²SCAN+D3 can change abruptly with an atom's number of neighbours. As we scaled measured crystals' cells, this put steps of up to 5 meV per atom in the energies of some with In. We didn't check this crystal or its elements' references for such a step. One could make its cell and energy wrong."], "structure": {"cell": {"a": 11.467, "b": 11.475, "c": 21.201, "beta": 97.86}, "sites": [["K", "8f", 0.0698, 0.1749, 0.0839], ["K", "8f", 0.1535, 0.4512, 0.4161], ["Cu", "8f", 0.25, 0.1869, 0.7499], ["In", "4e", 0, 0.0613, 0.25], ["In", "4e", 0, 0.5649, 0.25], ["In", "8f", 0.0346, 0.1869, 0.8861], ["In", "8f", 0.2155, 0.4368, 0.6137], ["Se", "8f", 0.0614, 0.3214, 0.5379], ["Se", "8f", 0.1038, 0.4221, 0.1794], ["Se", "8f", 0.1244, 0.0595, 0.6799], ["Se", "8f", 0.1394, 0.2041, 0.3206], ["Se", "8f", 0.16, 0.3143, 0.8201], ["Se", "8f", 0.169, 0.0525, 0.9621]], "relaxed_in": "r²SCAN+D3", "starting_structure": "a measured one from the Crystallography Open Database", "before_relaxation": {"space_group": "C2/c", "cell": {"a": 11.445, "b": 11.495, "c": 21.263, "beta": 97.68}, "sites": [["K", "8f", 0.0791, 0.1844, 0.0826], ["K", "8f", 0.1632, 0.4406, 0.4174], ["Cu", "8f", 0.2488, 0.1874, 0.75], ["In", "4e", 0, 0.061, 0.25], ["In", "4e", 0, 0.5635, 0.25], ["In", "8f", 0.0342, 0.1876, 0.8851], ["In", "8f", 0.2164, 0.4371, 0.6147], ["Se", "8f", 0.0756, 0.309, 0.5404], ["Se", "8f", 0.1019, 0.4243, 0.1793], ["Se", "8f", 0.1211, 0.058, 0.6795], ["Se", "8f", 0.137, 0.2011, 0.3208], ["Se", "8f", 0.1568, 0.3178, 0.8204], ["Se", "8f", 0.1812, 0.0665, 0.9599]]}}, "values": {"volume_Å3_per_atom": 28.79, "density_g_per_cm3": 4.61, "formation_energy_eV_per_atom": -0.922, "band_gap_eV": 1.16, "least_direct_gap_eV": 1.16, "magnetic_order": "none"}, "measured": ["Measured at an unlisted temperature: a = 11.445 Å, b = 11.495 Å, c = 21.263 Å and β = 97.68° (Ma et al., Inorganic Chemistry, 2003; COD 4313155). The relaxed volume is 0.3% smaller. In the measured cell, the relaxed fractional coordinates put every atom within 0.23 Å of its measured place."], "notes_on_the_results": {"notes": ["Relaxed K₂CuIn₃Se₆: space group C2/c, 48 atoms in the primitive cell, 28.79 Å³ per atom, 4.61 g/cm³", "Neighbours: K1 and K2 have 7 Se at 3.27 to 3.81 Å [1 more Se at 4.53 Å]. Cu has 4 Se (2 at 2.42 and 2 at 2.43 Å) [CuSe₄ tetrahedron, angles 104 to 118°]. In1, In2, In3 and In4 have 4 Se at 2.58 to 2.61 Å [InSe₄ tetrahedron, angles 102 to 116°]. Se1 and Se6 have 2 In at 2.58 to 2.59 Å (103° apart) and 3 K (2 at 3.27 to 3.28 and 1 at 3.81 Å). Se2, Se3, Se4 and Se5 have 1 Cu at 2.42 to 2.43 Å, 2 In at 2.59 to 2.61 Å and 2 K at 3.36 to 3.48 Å. The shortest K–In distance is 3.94 Å.", "Formation energy: −0.922 eV per atom, from bcc K (space group Im-3m), fcc Cu (space group Fm-3m), fcc In (space group Fm-3m, not its usual form) and trigonal Se (space group P3_121).", "Magnetism: no moments survive from a start with parallel spins.", "Band gap (r²SCAN+D3): 1.16 eV, direct, at Γ."]}, "run_times": {"this_calculation": ["The learned potential PET-MAD, first guess at the structure, which DFT may not use (48 atoms): 8 s on 4 vCPUs (AMD EPYC).", "r²SCAN+D3 single point, 2 runs (48 atoms): 28 s (9 k-points, spin-polarised) and 53 s (32 k-points) on 16 vCPUs (AMD EPYC).", "r²SCAN+D3 relaxation (48 atoms, 9 k-points, 7 steps): 27 s on 16 vCPUs (AMD EPYC).", "r²SCAN+D3 single point with band energies, 2 runs (48 atoms, 9 k-points): 15 s (bands at 5 k-points) and 59 s (bands at 40 k-points) on 16 vCPUs.", "s-dftd3, D3 dispersion energies at several volumes (48 atoms): 1 s on 4 vCPUs (AMD EPYC).", "Together these used 49 vCPU-minutes."]}}